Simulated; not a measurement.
{"material": "ZrO2 with Lu on 18.8% of the cation sites and compensating vacancies on 4.69% of the O sites, stress-free", "series": ["ZrO2 with 6 X on cation sites and 3 anion vacancies, in a cell of 32 formula units, stress-free: the element X changes", "Fluorite oxides with 6 Lu on cation sites and 3 anion vacancies, in a cell of 32 formula units, stress-free: the host changes", "ZrO2 with 2n Lu on cation sites and n anion vacancies, in a cell of 32 formula units, stress-free: the number n changes"], "method": "Plane-wave PAW DFT in our DFT code, with static nuclei, in a neutral periodic cell of 32 formula units, Zr26Lu6O61. Structures were searched with the learned potential PET-MAD, which also proposed the steps, and relaxed on r²SCAN+rVV10's forces at the k-point (¼, ¼, ¼). Values in r²SCAN, PBEsol and LDA are each relaxed again in that functional, on its own lattice, and HSE06's are single points on the r²SCAN+rVV10 structures. Energies, gaps and charges are taken on four k-points that include Γ, after a search for lower electronic states, which also tries spin in the main method, and in the others if the gap is narrow. A gap is between the last filled and the first empty level there, a defect's included. The smooth cutoff is centred at 570 eV, or 510 eV in HSE06. The cell's edges are free and its angles held, but for the monoclinic phase's own. The polar phase's long axis is a, its polar and spacer layers alternate along b, and its polar axis is c. Space groups are those of the pure oxides. Each phase was tested for a plateau by relaxing its atoms further, towards 0.001 eV/Å, and then its cell if they moved, and any fall of over 0.5 meV per formula unit was kept. The cations are in one fixed quasi-random arrangement. Coordinations are Hoppe's effective ones, with their weighted bond lengths. PET-MAD tried each compensating vacancy or guest anion on each site in turn, separately in each stress-free phase. With several such vacancies that reaches only a few of their arrangements, so a phase's lowest one may lie several to tens of meV per formula unit under the one that is given. The search for the tetragonal phase leans against forms in which Hf and Zr lose their eighth bond, and of two searches for a sevenfold phase, one that keeps it whole is preferred to one that half collapses. Two cells' levels are lined up by the mean electrostatic potential at their O atoms. There is no vibrational, surface or interface energy.", "known_errors": ["The checks against measurements give mean differences, for r²SCAN+rVV10 unless another method is named. Our marks were set beforehand. A value's is in brackets, and changes between compositions or stresses have to be within 50% of their size, with 80% going the right way.", "The polar phase's lattice constants, against measured ones of HfO2 with Ce, Y or Zr and of ZrO2: 0.6% off on 16 values (mark 1%). This met our marks.", "The HSE06 gap, against a film of Hf0.5Zr0.5O2: 6% too high on 1 value (mark 10%). This met our marks.", "The tetragonal phase's energy over the monoclinic's at 0 K, against the heats of that change in hot HfO2 and ZrO2: 28% too high on 2 values (mark 30%); the change is 98% off. This missed our marks.", "Whether the dopants with which one lab found a high remanent polarisation (Y, La, Sr, Ba, Nd, Sm and Er) favour polar over monoclinic HfO2, at 6.25%, more than those with a low one (Al, Ga, In, Mg, Co and Ni): 42 of 42 pairs go the right way. This met our marks. The order within either group wasn't tested.", "Which way HfO2's phases move with more Y, Sr, Ba, Mg or Ce, against experiment: 5 of 6 go the right way. This met our marks. The wrong one is Mg's.", "Other dopants weren't checked, nor the effects of vacancies or strain.", "VASP's r²SCAN+rVV10 differs by 6% on 23 energies (of 36 meV per formula unit on average).", "In undoped crystals, on 33 energies (of 47 meV per formula unit on average), the differences from the RPA are 6% for r²SCAN+rVV10, 33% for r²SCAN, 13% for PBEsol, 35% for LDA and 50% for HSE06.", "A doped cell's stress-free phases are searched twice, the second time harder. So a lower form may remain.", "Another quasi-random arrangement of the dopants changed 84 energies between phases by 24% on average, and 28 meV per formula unit at most."], "doubts": ["Some of these results are doubtful; see the notes after them."], "energy_over_the_polar_phase_meV_per_formula_unit": {"monoclinic (P2₁/c)": {"r²SCAN+rVV10": -15.5, "r²SCAN": -30.7, "PBEsol": -30.8, "LDA": -15.9, "HSE06": -40.3, "methods_agree_on_the_sign": "yes"}, "antipolar orthorhombic (Pbca)": {"r²SCAN+rVV10": -3.2, "r²SCAN": -2.3, "PBEsol": -2.7, "LDA": -0.9, "HSE06": 1.3, "methods_agree_on_the_sign": "too close to tell"}, "tetragonal (P4₂/nmc)": {"r²SCAN+rVV10": -63.3, "r²SCAN": -56.1, "PBEsol": -60.3, "LDA": -80.4, "HSE06": -56.9, "methods_agree_on_the_sign": "yes"}}, "lowest_of_these": {"r²SCAN+rVV10": "tetragonal", "r²SCAN": "tetragonal", "PBEsol": "tetragonal", "LDA": "tetragonal", "HSE06": "tetragonal"}, "r²SCAN+rVV10_over_the_polar_phase_in_two_other_quasi_random_arrangements_searched_once_meV_per_formula_unit": ["no polar phase was found", {"monoclinic": -31.7, "antipolar": -37.7, "tetragonal": -80.6}], "changes": {"from": "ZrO2, stress-free", "the monoclinic (P2₁/c) phase's energy over the polar phase's, in meV per formula unit": {"r²SCAN+rVV10": 18.7, "r²SCAN": 19.7, "PBEsol": 21.9, "LDA": 23.6, "HSE06": 22.4, "methods_agree_on_the_sign": "yes"}, "the antipolar orthorhombic (Pbca) phase's energy over the polar phase's, in meV per formula unit": {"r²SCAN+rVV10": 10.6, "r²SCAN": 7.7, "PBEsol": 8.5, "LDA": 12.3, "HSE06": 8.7, "methods_agree_on_the_sign": "yes"}, "the tetragonal (P4₂/nmc) phase's energy over the polar phase's, in meV per formula unit": {"r²SCAN+rVV10": -90.1, "r²SCAN": -86.5, "PBEsol": -86.3, "LDA": -90.5, "HSE06": -88.6, "methods_agree_on_the_sign": "yes"}, "the polar phase's gap, in eV": {"r²SCAN+rVV10": -0.37, "r²SCAN": -0.35, "PBEsol": -0.31, "LDA": -0.34, "HSE06": -0.4, "methods_agree_on_the_sign": "yes"}, "the polar phase's last filled and first empty levels, in eV": {"HSE06": [0.07, -0.34]}}, "phases": {"polar orthorhombic (Pca2₁)": {"search": "PET-MAD relaxed 483 starts, of which 133 kept this phase, and r²SCAN+rVV10 refined 7.", "r²SCAN+rVV10": {"a_b_c_A": [5.225, 5.119, 5.131], "volume_per_cation_site_A3": 34.31, "by_element": {"Lu": {"coordination": 6.7, "bond_A": 2.258, "bader_charge_e": 2.22}, "Zr": {"coordination": 6.5, "bond_A": 2.137, "bader_charge_e": 2.68}, "O": {"coordination": 3.4, "bond_A": 2.155, "bader_charge_e": -1.36}}, "mean_anion_shifts_from_fluorite_A": {"tetragonal_along_a": 0.253, "polar_along_c": 0.173, "antipolar_along_c": 0.164}, "rms_shift_from_the_pure_phase_A": 0.29}, "r²SCAN": {"a_b_c_A": [5.244, 5.128, 5.146]}, "PBEsol": {"a_b_c_A": [5.215, 5.106, 5.122]}, "LDA": {"a_b_c_A": [5.163, 5.072, 5.079]}, "gap_eV": {"r²SCAN+rVV10": 4.03, "r²SCAN": 4.05, "PBEsol": 3.56, "LDA": 3.56, "HSE06": 5.12}, "lowest_sites_found": [{"what": "anion vacancy", "bonded_sites": ["Lu", "Zr", "Zr"], "nearest_dopant_A": 2.2, "nearest_vacancy_A": 4.7}, {"what": "anion vacancy", "bonded_sites": ["Zr", "Zr", "Zr"], "nearest_dopant_A": 3.5, "nearest_vacancy_A": 3.0}, {"what": "anion vacancy", "bonded_sites": ["Lu", "Zr", "Zr"], "nearest_dopant_A": 2.0, "nearest_vacancy_A": 3.0}]}, "monoclinic (P2₁/c)": {"search": "PET-MAD relaxed 227 starts, of which 214 kept this phase, and r²SCAN+rVV10 refined 18.", "r²SCAN+rVV10": {"a_b_c_A": [5.325, 5.187, 5.188], "angles_deg": [90.0, 90.0, 98.1], "volume_per_cation_site_A3": 35.46, "by_element": {"Lu": {"coordination": 6.3, "bond_A": 2.221, "bader_charge_e": 2.21}, "Zr": {"coordination": 6.4, "bond_A": 2.133, "bader_charge_e": 2.67}, "O": {"coordination": 3.4, "bond_A": 2.149, "bader_charge_e": -1.36}}}, "r²SCAN": {"a_b_c_A": [5.344, 5.204, 5.206], "angles_deg": [90.0, 90.0, 98.5]}, "PBEsol": {"a_b_c_A": [5.317, 5.182, 5.189], "angles_deg": [90.0, 90.0, 98.7]}, "LDA": {"a_b_c_A": [5.269, 5.141, 5.143], "angles_deg": [90.0, 90.0, 98.5]}, "gap_eV": {"r²SCAN+rVV10": 4.13, "r²SCAN": 4.14, "PBEsol": 3.64, "LDA": 3.64, "HSE06": 5.26}, "last_filled_and_first_empty_levels'_shifts_from_the_polar_phase_eV": {"HSE06": [-0.09, 0.05]}, "lowest_sites_found": [{"what": "anion vacancy", "bonded_sites": ["Lu", "Lu", "Zr"], "nearest_dopant_A": 2.0, "nearest_vacancy_A": 2.9}, {"what": "anion vacancy", "bonded_sites": ["Zr", "Zr", "Zr"], "nearest_dopant_A": 3.8, "nearest_vacancy_A": 5.7}, {"what": "anion vacancy", "bonded_sites": ["Lu", "Lu", "Zr"], "nearest_dopant_A": 2.1, "nearest_vacancy_A": 2.9}]}, "antipolar orthorhombic (Pbca)": {"search": "PET-MAD relaxed 323 starts, of which 224 kept this phase, and r²SCAN+rVV10 refined 13.", "r²SCAN+rVV10": {"a_b_c_A": [5.24, 5.107, 5.122], "volume_per_cation_site_A3": 34.27, "by_element": {"Lu": {"coordination": 6.3, "bond_A": 2.23, "bader_charge_e": 2.21}, "Zr": {"coordination": 6.6, "bond_A": 2.14, "bader_charge_e": 2.68}, "O": {"coordination": 3.4, "bond_A": 2.154, "bader_charge_e": -1.36}}}, "r²SCAN": {"a_b_c_A": [5.253, 5.119, 5.136]}, "PBEsol": {"a_b_c_A": [5.23, 5.097, 5.112]}, "LDA": {"a_b_c_A": [5.183, 5.059, 5.071]}, "gap_eV": {"r²SCAN+rVV10": 4.04, "r²SCAN": 4.08, "PBEsol": 3.58, "LDA": 3.57, "HSE06": 5.16}, "last_filled_and_first_empty_levels'_shifts_from_the_polar_phase_eV": {"HSE06": [-0.1, -0.06]}, "lowest_sites_found": [{"what": "anion vacancy", "bonded_sites": ["Lu", "Zr", "Zr"], "nearest_dopant_A": 2.2, "nearest_vacancy_A": 3.0}, {"what": "anion vacancy", "bonded_sites": ["Lu", "Lu", "Zr"], "nearest_dopant_A": 2.0, "nearest_vacancy_A": 3.0}, {"what": "anion vacancy", "bonded_sites": ["Lu", "Lu", "Zr", "Zr"], "nearest_dopant_A": 2.2, "nearest_vacancy_A": 4.9}]}, "tetragonal (P4₂/nmc)": {"search": "PET-MAD relaxed 211 starts, of which 211 kept this phase, and r²SCAN+rVV10 refined 18.", "r²SCAN+rVV10": {"a_b_c_A": [5.112, 5.133, 5.135], "volume_per_cation_site_A3": 33.68, "by_element": {"Lu": {"coordination": 7.5, "bond_A": 2.288, "bader_charge_e": 2.23}, "Zr": {"coordination": 6.8, "bond_A": 2.154, "bader_charge_e": 2.69}, "O": {"coordination": 3.6, "bond_A": 2.175, "bader_charge_e": -1.37}}, "rms_shift_from_the_pure_phase_A": 0.24, "share_of_Hf_and_Zr_with_eight_bonds_of_those_that_vacancies_allow": 0.8}, "r²SCAN": {"a_b_c_A": [5.125, 5.151, 5.154]}, "PBEsol": {"a_b_c_A": [5.1, 5.12, 5.122]}, "LDA": {"a_b_c_A": [5.057, 5.067, 5.068]}, "gap_eV": {"r²SCAN+rVV10": 4.14, "r²SCAN": 4.18, "PBEsol": 3.65, "LDA": 3.54, "HSE06": 5.41}, "last_filled_and_first_empty_levels'_shifts_from_the_polar_phase_eV": {"HSE06": [-0.01, 0.28]}, "note": "It's nearer to the cubic phase than to the tetragonal one, and that shift is from the cubic one.", "lowest_sites_found": [{"what": "anion vacancy", "bonded_sites": ["Zr", "Zr", "Zr", "Zr"], "nearest_dopant_A": 4.3, "nearest_vacancy_A": 5.7}, {"what": "anion vacancy", "bonded_sites": ["Lu", "Zr", "Zr", "Zr"], "nearest_dopant_A": 2.2, "nearest_vacancy_A": 5.7}, {"what": "anion vacancy", "bonded_sites": ["Zr", "Zr", "Zr", "Zr"], "nearest_dopant_A": 4.2, "nearest_vacancy_A": 5.7}]}, "non-polar orthorhombic (Pbcn)": {"search": "PET-MAD relaxed 507 starts, of which 0 kept this phase, and r²SCAN+rVV10 refined 2.", "not_found": "In r²SCAN+rVV10 it relaxed to a structure nearer to the tetragonal phase. It ended 0.20 Å rms from the pure tetragonal phase, with 1 atom over 0.7 Å from its sites, and 13% of the way to the polar phase. That end lies at -42.2 meV per formula unit from the polar phase."}}, "r²SCAN+rVV10_structure_of_the_polar_phase": {"cell_A": [[10.449, 0.0, 0.0], [0.0, 10.238, 0.0], [0.0, 0.0, 10.262]], "fractional_positions": {"Lu": "0.0127 0.0089 0.0043; 0.2474 0.5085 0.2449; 0.4859 0.2452 0.2571; 0.4994 0.5042 0.5014; 0.4911 0.7416 0.7567; 0.7317 0.5151 0.2539", "Zr": "0.0148 0.0053 0.4998; 0.0026 0.2366 0.2493; 0.9909 0.2399 0.7473; 0.0154 0.5128 0.9938; 0.9927 0.5107 0.5047; 0.9870 0.7399 0.2502; 0.9858 0.7512 0.7557; 0.2418 0.0070 0.2517; 0.2356 0.0031 0.7550; 0.2725 0.2428 0.9935; 0.2665 0.2357 0.5145; 0.2380 0.5121 0.7406; 0.2635 0.7436 0.9994; 0.2639 0.7450 0.5054; 0.5130 0.0055 0.0037; 0.5167 0.0063 0.4998; 0.4920 0.2410 0.7436; 0.4983 0.5063 0.0083; 0.4859 0.7451 0.2547; 0.7349 0.0048 0.2501; 0.7366 0.0068 0.7461; 0.7548 0.2336 0.9946; 0.7625 0.2435 0.4863; 0.7449 0.5160 0.7361; 0.7618 0.7358 0.9997; 0.7593 0.7461 0.4979", "O": "0.1474 0.1466 0.1305; 0.1181 0.1586 0.3861; 0.1366 0.1337 0.6328; 0.1162 0.1489 0.8756; 0.0706 0.3968 0.1572; 0.1035 0.3819 0.6134; 0.1650 0.3959 0.8971; 0.1278 0.6490 0.1204; 0.1071 0.6144 0.3773; 0.1271 0.6390 0.6253; 0.1165 0.6398 0.8713; 0.0655 0.9162 0.1947; 0.1821 0.9123 0.4300; 0.0673 0.9080 0.6739; 0.1783 0.9035 0.9217; 0.3844 0.1087 0.1228; 0.3686 0.1128 0.3801; 0.3854 0.1114 0.6241; 0.3687 0.1083 0.8735; 0.3611 0.3701 0.1287; 0.3503 0.3706 0.3921; 0.3450 0.3545 0.6587; 0.4395 0.3466 0.9030; 0.3854 0.6188 0.1270; 0.3598 0.6266 0.3764; 0.3756 0.6115 0.6292; 0.3594 0.6020 0.8812; 0.3152 0.8458 0.1765; 0.4291 0.8506 0.4264; 0.3183 0.8473 0.6746; 0.4293 0.8426 0.9363; 0.6395 0.1326 0.1245; 0.6204 0.1307 0.3762; 0.6432 0.1481 0.6225; 0.6188 0.1456 0.8765; 0.6564 0.3891 0.0828; 0.6379 0.3760 0.3887; 0.5973 0.3959 0.6812; 0.6233 0.6471 0.1266; 0.6126 0.6427 0.3779; 0.6400 0.6411 0.6255; 0.6222 0.6054 0.8801; 0.5677 0.9096 0.1778; 0.6809 0.9043 0.4187; 0.5723 0.9165 0.6714; 0.6767 0.8989 0.9181; 0.8804 0.1454 0.1232; 0.8706 0.1097 0.3723; 0.8888 0.1188 0.6207; 0.8665 0.1122 0.8666; 0.9087 0.3648 0.3758; 0.8491 0.3700 0.6321; 0.8932 0.3609 0.9053; 0.8842 0.6024 0.1230; 0.8597 0.6192 0.3790; 0.8856 0.6198 0.6268; 0.8662 0.6093 0.8721; 0.8218 0.8441 0.1698; 0.9332 0.8438 0.4256; 0.8210 0.8496 0.6702; 0.9254 0.8375 0.9246"}}, "notes_on_the_results": {"doubts": ["The cell that is listed as the polar phase is strongly distorted, and lies 38% of the way to the tetragonal phase. The other energies count from it.", "The cell that is listed as the monoclinic phase is strongly distorted, and lies 33% of the way to the tetragonal phase.", "Of two searches for the stress-free antipolar phase, before any neutral vacancy was added, the less distorted cell was kept, which lay 12% of the way to another phase or variant. The other, at 27%, was 30 meV per formula unit lower in r²SCAN+rVV10.", "Of the Hf and Zr that could have eight bonds in the tetragonal cell, fewer keep them in r²SCAN (55%) than in r²SCAN+rVV10 (80%). So that cell has distorted there, and part of the difference between the functionals is one of structure."]}, "run_times": ["one phase's search with PET-MAD, and its r²SCAN+rVV10 relaxations in our DFT code, 20 runs (93 atoms): 593 to 9,356 s each on 8 vCPUs (AMD EPYC, Intel Xeon).", "tighter r²SCAN+rVV10 relaxations of the phases in our DFT code, 11 runs (93 atoms): 129 to 728 s each on 8 vCPUs (Intel Xeon).", "r²SCAN+rVV10 single points in our DFT code, with a search for lower electronic states and Bader charges (93 atoms): 2,055 s on 8 vCPUs (Intel Xeon).", "the phases, bands and saddle relaxed again in r²SCAN, in our DFT code, with steps from PET-MAD (93 atoms): 475 s on 8 vCPUs (Intel Xeon).", "tighter r²SCAN relaxations of the phases in our DFT code (93 atoms): 178 s on 8 vCPUs (AMD EPYC).", "r²SCAN single points in our DFT code, with a search for lower electronic states (93 atoms): 638 s on 8 vCPUs (Intel Xeon).", "the phases, bands and saddle relaxed again in PBEsol, in our DFT code, with steps from PET-MAD (93 atoms): 165 s on 8 vCPUs (Intel Xeon).", "tighter PBEsol relaxations of the phases in our DFT code (93 atoms): 215 s on 8 vCPUs (Intel Xeon).", "PBEsol single points in our DFT code, with a search for lower electronic states (93 atoms): 373 s on 8 vCPUs (Intel Xeon).", "the phases, bands and saddle relaxed again in LDA, in our DFT code, with steps from PET-MAD (93 atoms): 635 s on 8 vCPUs (Intel Xeon).", "tighter LDA relaxations of the phases in our DFT code (93 atoms): 675 s on 8 vCPUs (Intel Xeon).", "LDA single points in our DFT code, with a search for lower electronic states (93 atoms): 98 s on 8 vCPUs (Intel Xeon).", "HSE06 single points in our DFT code, with a search for lower electronic states (93 atoms): 41 s on one H100.", "r²SCAN+rVV10 single points in our DFT code, with a search for lower electronic states (93 atoms): 119 s on 16 vCPUs (Intel Xeon)."]}